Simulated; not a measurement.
{"formula": "KCoF3", "space_group": "Pm-3m", "property": "a calculation that gave no result", "of": "the optical frequencies, with the atoms that move in each", "method": {"name": "lattice dynamics at Γ, starting from the crystal as relaxed in rVV10", "program": "VASP 6.6.1", "in_general": "The harmonic frequencies at the zone centre of the primitive cell are calculated in the ground state's own method and magnetic order, for a metal or an insulator. They leave out the longitudinal shift, anharmonicity and the rest of the zone, so they can't show that a crystal is stable. Against 15 or more crystals' measurements, r²SCAN's and HSE06's highest frequency was typically 2 or 3% off, more if soft. Our DFT code gives the force constants, or VASP the forces on displaced atoms, from which our own scripts take them. The scripts impose the crystal's symmetry and the acoustic sum rule, and find the modes."}, "notes": ["Its times may leave out other runs that it had begun."], "structure": {"cell": {"a": 4.089}, "sites": [["K", "1a", 0, 0, 0], ["Co", "1b", 0.5, 0.5, 0.5], ["F", "3c", 0, 0.5, 0.5]], "relaxed_in": "rVV10", "starting_structure": "a measured one from the Crystallography Open Database"}, "notes_on_the_results": {"notes": ["VASP's forces in the displaced cells contradict one another, since two force constants that have to be equal differ by 2.5 eV/Å²."]}, "run_times": {"this_calculation": ["VASP, rVV10 forces in one displaced cell for Γ phonons, 8 runs (10 atoms, 196 k-points, spin-polarised): 5.1 to 17 min each on 16 vCPUs, summing to 60 min."]}}